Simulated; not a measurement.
{"formula": "Ag6NbF12", "space_group": "R-3", "property": "orbital make-up of the electronic states", "method": {"name": "r²SCAN, with Löwdin's projections of the states", "program": "our DFT code", "known_error": "In our tests on 61 crystals, our DFT code and VASP agreed within 0.05 eV on a centre and 1 point on a share nine times in ten, but another choice of orbitals often changes a share by 10 to 60% of itself, and typically moves a centre by 0.1 eV, or by 0.3 for an early metal's d and 0.7 for a metal's p."}, "notes": ["Our DFT code projects the states on free atoms' orbitals, made orthogonal by Löwdin's method, and our own script averages over energy, so counts and shares are approximate.", "A shell's centre is the mean energy of the middle 80% of its filled states, over all its element's atoms, and its marks are the means around their 10% and 90% points. Its count includes its share of the bonds, so a formally empty shell has one too.", "What a shell has below the lowest energy that is counted, as in the 2s bands of N, O and F, is left out, so its count can be short.", "Energies are from the Fermi level, and states are counted down to −12 eV. A shell may have gaps between its marks, so its centre is a mean and needn't be a level. Weight in a distant band can pull a mark far out, and the centre too.", "Densities of states are of both spins, and are converged to about 5%, except beside narrow peaks and in dips. Those at the Fermi level are averaged over about 0.1 eV, so beside a steep edge they take in its tail.", "The rest of the states lies in shells that aren't named, such as most elements' outer s, or in no orbital, as between the atoms. Most metals' empty p shells aren't projected on, so their neighbours' counts and shares take in part of that weight.", "The remaining notes are on the crystal's structure and ground state.", "Without a U, r²SCAN can turn an insulating oxide or halide with moments into a metal.", "r²SCAN can give a metal moments that are too large, or that the real one lacks, and can choose the wrong order."], "caution": "The crystal's structure or ground state is in some doubt; see the notes after the results.", "values": {"filled_shells": {"Ag 4d": {"electrons_per_atom": 9.8, "centre_eV": -1.43, "lower_mark_eV": -3.4, "upper_mark_eV": -0.5}, "Nb 4d": {"electrons_per_atom": 2.2, "centre_eV": -7.01, "lower_mark_eV": -7.6, "upper_mark_eV": -6.1}, "F 2p": {"electrons_per_atom": 5.6, "centre_eV": -4.77, "lower_mark_eV": -6.6, "upper_mark_eV": -2.5}}, "states_at_the_fermi_level_per_eV_per_atom": 0.35, "mean_states_per_eV_per_atom_in_ranges_from_the_fermi_level": {"−1.5 to 0 eV": 1.38, "−0.3 to 0 eV": 0.63, "0 to 0.3 eV": 0.18, "0 to 1.5 eV": 0.036}, "shares_at_the_fermi_level_percent": {"Ag 4d": 68, "F 2p": 26, "Nb 4d": 1, "the rest": 5}, "states_at_the_fermi_level_per_eV_per_atom_of_its_element": {"Ag 4d": 0.77, "Nb 4d": 0.041, "F 2p": 0.15}}, "structure": {"cell": {"a": 10.246, "c": 9.938}, "sites": [["Ag", "18f", 0.0298, 0.2395, 0.6383], ["Nb", "3a", 0, 0, 0], ["F", "18f", 0.0146, 0.2304, 0.3933], ["F", "18f", 0.057, 0.1732, 0.8903]], "relaxed_in": "r²SCAN", "starting_structure": "a calculated one from the Alexandria database"}, "ground_state": {"method": "r²SCAN", "program": "our DFT code", "energy_above_hull_meV_per_atom": 39, "magnetic_order": "ferromagnetic", "kind_of_order_is_decided_in_this_method": false}, "notes_on_the_results": {"notes": ["Within 1.5 eV of the Fermi level the density of states, per eV and atom and averaged over about 0.1 eV, is highest (4.31) at the lower end of that range. Within 1.5 eV of the Fermi level it is lowest (0.000) at +1.05 eV.", "The remaining notes are on the crystal's structure and ground state.", "The magnetic order is undecided, since a rougher run with opposed spins, which are slight within the atomic spheres, ended near or below parallel spins and wasn't followed up.", "The ground state's Fermi level lies about 0.2 eV below a gap of about 1.6 eV, with 1 hole between them for every 19 atoms."]}, "run_times": {"this_property": ["Our DFT code, r²SCAN single point with density of states (19 atoms, 6×6×6 k-mesh, 10×10×10 k-mesh for the density of states, spin-polarised): 2.2 min on 16 vCPUs (AMD EPYC)."]}}